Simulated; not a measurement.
{"material": "ZrO2 with La on 12.5% of the cation sites and compensating vacancies on 3.12% of the O sites, as a (111) film at +2% biaxial strain", "wanted": "its permittivity, stiffness and piezoelectric constants", "series": ["ZrO2 with 2n La on cation sites and n anion vacancies, in a cell of 32 formula units, as a (111) film at +2% strain: the number n changes", "Fluorite oxides with 4 La on cation sites and 2 anion vacancies, in a cell of 32 formula units, as a (111) film at +2% strain: the host changes", "ZrO2 with 4 X on cation sites and 2 anion vacancies, in a cell of 32 formula units, as a (111) film at +2% strain: the element X changes", "ZrO2 with 4 La on cation sites and 2 anion vacancies, in a cell of 32 formula units, as a (111) film: the strain changes"], "method": "Plane-wave PAW DFT in our DFT code, at 0 K, in a neutral periodic cell of 32 formula units, Zr28La4O62, with a smooth cutoff centred at 570 eV (510 in HSE06). Structures were searched with the learned potential PET-MAD, and relaxed on the forces of r²SCAN+rVV10. The cations are in one fixed quasi-random arrangement. Vacancies and guest anions are on the lowest sites that a search of each stress-free phase found. The search for the tetragonal phase leans against forms in which Hf and Zr lose their eighth bond, so such a form can lie lower. The film is a bulk cell with no surfaces, whose plane is held at this strain from the same composition's stress-free polar phase (positive is tensile). It can stretch and shear out of that plane. The other phases are clamped to that plane, each in the lowest of the orientations that fit it best. One that wasn't found may last in an orientation that fits less well. Values in r²SCAN, PBEsol and LDA are each relaxed again in that functional, on its own lattice. Gaps are between the last filled and the first empty level on four k-points that include Γ, after a search for lower electronic states, and HSE06's are on the r²SCAN+rVV10 structures. Optical permittivities and Born charges are by perturbation theory, on k-points that our DFT code refines. The ions' harmonic response, the stiffness and the Berry phases are by finite differences on the k-point (¼, ¼, ¼).", "definitions": "Permittivities are relative and at fixed strain, stiffnesses are at fixed field, and piezoelectric constants are the proper ones. All are those of one domain, with no part from moving walls, hopping defects or a change of phase. Axes 1, 2 and 3 are x, y and z, which lie along or near each cell's a, b and c. In the polar phase a is the long axis, and c points along the polarisation as counted from the fluorite structure. The tetragonal phase has a cell like the fluorite's, and its fourfold axis is that of its largest shift, which is usually a. d33f is along the normal of the film, with the plane across it clamped. A mean is a third of the trace. Stiffnesses are the slopes of the stress in the strained state, and C13 is that of σ3. The effective polar frequency is that at which one vibration with all the Born charges' strength would give the ions' part of the permittivity. The shifts are means along axis 3, for a field or a strain along it, and linearity is tested only there. Coordinations are Hoppe's effective ones.", "known_errors": ["Mean errors of r²SCAN+rVV10 against measurements at room temperature, with marks that were set beforehand: monoclinic and polar fluorites' static permittivity, 17% on 4 values (mark 25%); bulk yttria-stabilised zirconia's static permittivity, 21% on 4 values (mark 20%) and 44% on 1 change with doping, which misses; doped tetragonal and cubic films' static permittivity, 41% on 6 values (mark 25%), which misses; yttria-stabilised zirconia's optical permittivity, 9% on 1 value (mark 10%).", "For HfO2 and its alloys alone, the sizes were off by these amounts: static permittivity −31 to +145% (8 values).", "For ZrO2 and its alloys alone, the sizes were off by these amounts: static permittivity −11 to +27% (6 values); optical permittivity +9% (1 value).", "Laboratories differ by up to about half on these permittivities. Stiffnesses, piezoelectric constants, strained films and uncompensated vacancies weren't checked against measurements.", "Against denser k-meshes, in one or two doped cells, the semilocal permittivities, stiffnesses and e33 moved by 0.2% at most, and the shears' e by under 2%, but the one k-point splits tetragonal HfO2's two equal principal values by up to 6%.", "In 16 polar cells VASP, along our DFT code's patterns of shifts, differed on average by 2.9% in the ions' part of ε33, 3.7% in e33 and 0.6% in C33.", "In 3 doped hafnias, the standard deviation between two or three quasi-random arrangements was 0 to 2% in the monoclinic phase's mean static permittivity, 1 to 5% in the polar one's, 18 to 39% in the tetragonal one's and 7 to 43% in e33.", "In 5 doped zirconias, the standard deviation between two or three quasi-random arrangements was 0 to 1% in the monoclinic phase's mean static permittivity, 1 to 10% in the polar one's, 2 to 7% in the tetragonal one's and 3 to 32% in e33."], "doubts": ["Some of these results are doubtful; see the notes after them."], "phases": {"polar orthorhombic (Pca2₁)": {"not_found": "It relaxed to a structure nearer to the tetragonal phase. It ended 0.27 Å rms from the pure tetragonal phase, with 2 atoms over 0.7 Å from its sites, and 14% of the way to the polar phase."}, "tetragonal (P4₂/nmc)": {"orientation": "It has its fourfold axis at about 55° to the film's normal.", "mean_static_permittivity": {"r²SCAN+rVV10": 34.5, "r²SCAN": 29.0, "PBEsol": 29.4, "LDA": 45.7}, "static_permittivity_normal_to_the_film": {"r²SCAN+rVV10": 27.6, "r²SCAN": 26.0, "PBEsol": 26.2, "LDA": 27.8}, "static_permittivity's_principal_values": {"r²SCAN+rVV10": [22.0, 31.3, 50.4], "r²SCAN": [22.4, 30.6, 34.1], "PBEsol": [23.4, 30.9, 33.9], "LDA": [26.2, 34.9, 76.1]}, "mean_optical_permittivity": {"r²SCAN+rVV10": 4.93, "r²SCAN": 4.88, "PBEsol": 5.36, "LDA": 5.4}, "gap_eV": {"r²SCAN+rVV10": 4.35, "r²SCAN": 4.37, "PBEsol": 3.86, "LDA": 3.85, "HSE06": 5.49}, "lattice_constants_A": {"r²SCAN+rVV10": [5.202, 5.204, 5.274], "r²SCAN": [5.216, 5.219, 5.294], "PBEsol": [5.187, 5.194, 5.253], "LDA": [5.146, 5.16, 5.187]}, "share_of_Hf_and_Zr_with_eight_bonds_of_those_that_vacancies_allow": {"r²SCAN+rVV10": 0.33, "r²SCAN": 0.19, "PBEsol": 0.24, "LDA": 0.43}, "what_explains_them_in_r²SCAN+rVV10": {"angles_deg": [90.7, 92.2, 92.4], "volume_per_cation_site_A3": 35.64, "density_g_per_cm3": 5.973, "by_element": {"La": {"coordination": 7.6, "bond_A": 2.454, "bader_charge_e": 2.15, "mean_born_charge_e": 4.22, "shift_against_O_pm_per_MV_per_cm": 0.8}, "Zr": {"coordination": 6.5, "bond_A": 2.154, "bader_charge_e": 2.68, "mean_born_charge_e": 5.32, "shift_against_O_pm_per_MV_per_cm": 0.73}, "O": {"coordination": 3.3, "bond_A": 2.172, "bader_charge_e": -1.35, "mean_born_charge_e": -2.67}}, "mean_stress_in_the_plane_GPa": 4.3, "anions'_mean_tetragonal_shift_along_a_b_c_A": [0.03, 0.05, 0.21], "vacancies'_and_guest_anions'_sites": [{"what": "anion vacancy", "bonded_sites": ["Zr", "Zr", "Zr", "Zr"], "nearest_dopant_A": 4.0, "nearest_vacancy_A": 6.3}, {"what": "anion vacancy", "bonded_sites": ["Zr", "Zr", "Zr", "Zr"], "nearest_dopant_A": 4.2, "nearest_vacancy_A": 6.3}], "effective_polar_frequency_per_cm": 238, "ions'_part_of_the_permittivity_33": {"linear": 17.6, "between fields of ±1 MV/cm": 17.7}}}, "monoclinic (P2₁/c)": {"orientation": "It has its long axis (when stress-free) at about 55° to the film's normal, its twofold axis at about 55° to the film's normal and the normal within its obtuse angle.", "mean_static_permittivity": {"r²SCAN+rVV10": 22.7, "r²SCAN": 23.2, "PBEsol": 23.5, "LDA": 22.1}, "static_permittivity_normal_to_the_film": {"r²SCAN+rVV10": 22.8, "r²SCAN": 23.2, "PBEsol": 23.5, "LDA": 22.0}, "static_permittivity's_principal_values": {"r²SCAN+rVV10": [20.5, 22.7, 24.8], "r²SCAN": [20.4, 23.4, 25.7], "PBEsol": [20.8, 23.7, 25.9], "LDA": [20.2, 22.2, 23.9]}, "mean_optical_permittivity": {"r²SCAN+rVV10": 4.9, "r²SCAN": 4.86, "PBEsol": 5.33, "LDA": 5.34}, "gap_eV": {"r²SCAN+rVV10": 4.03, "r²SCAN": 4.09, "PBEsol": 3.58, "LDA": 3.52, "HSE06": 5.13}, "lattice_constants_A": {"r²SCAN+rVV10": [5.2, 5.384, 5.084], "r²SCAN": [5.226, 5.392, 5.097], "PBEsol": [5.185, 5.374, 5.067], "LDA": [5.128, 5.34, 5.03]}, "what_explains_them_in_r²SCAN+rVV10": {"angles_deg": [90.8, 94.5, 90.4], "volume_per_cation_site_A3": 35.47, "density_g_per_cm3": 6.002, "by_element": {"La": {"coordination": 6.6, "bond_A": 2.402, "bader_charge_e": 2.15, "mean_born_charge_e": 4.33, "shift_against_O_pm_per_MV_per_cm": 0.87}, "Zr": {"coordination": 6.4, "bond_A": 2.136, "bader_charge_e": 2.67, "mean_born_charge_e": 5.26, "shift_against_O_pm_per_MV_per_cm": 0.72}, "O": {"coordination": 3.2, "bond_A": 2.147, "bader_charge_e": -1.34, "mean_born_charge_e": -2.66}}, "mean_stress_in_the_plane_GPa": -1.5, "vacancies'_and_guest_anions'_sites": [{"what": "anion vacancy", "bonded_sites": ["La", "Zr", "Zr"], "nearest_dopant_A": 2.1, "nearest_vacancy_A": 5.6}, {"what": "anion vacancy", "bonded_sites": ["Zr", "Zr", "Zr"], "nearest_dopant_A": 3.5, "nearest_vacancy_A": 5.6}], "effective_polar_frequency_per_cm": 310, "ions'_part_of_the_permittivity_33": {"linear": 18.8, "between fields of ±1 MV/cm": 18.8}}}}, "changes": {"from": "ZrO2 with La on 12.5% of the cation sites and compensating vacancies on 3.12% of the O sites, as a (111) film at 0% biaxial strain", "the tetragonal phase's static permittivity normal to the film, with its fourfold axis at about 55° to the film's normal": {"r²SCAN+rVV10": -8.1, "r²SCAN": -12.9, "PBEsol": -11.1, "LDA": -3.9, "methods_agree_on_the_sign": "yes", "note": "In at least one method the other case's tetragonal cell is far from its pure phase."}}, "r²SCAN+rVV10_structure_of_the_tetragonal_phase": {"cell_A": [[10.404, -0.084, -0.056], [-0.356, 10.402, -0.056], [-0.356, -0.084, 10.542]], "fractional_positions": {"La": "0.9933 0.0112 0.0068; 0.5032 0.2472 0.2452; 0.5025 0.5044 0.4992; 0.7559 0.7509 0.4959", "Zr": "0.9813 0.5121 0.0107; 0.2388 0.2622 0.9985; 0.2421 0.7562 0.0171; 0.5079 0.0097 0.9886; 0.4759 0.4976 0.9898; 0.7261 0.2894 0.9961; 0.7514 0.7560 0.0001; 0.0145 0.2669 0.2500; 0.0150 0.7613 0.2719; 0.2454 0.0099 0.2430; 0.2530 0.5022 0.2425; 0.4830 0.7632 0.2615; 0.7449 0.9843 0.2375; 0.7638 0.4864 0.2609; 0.0239 0.9927 0.5105; 0.0116 0.5006 0.5052; 0.2680 0.2387 0.5005; 0.2662 0.7588 0.5145; 0.5279 0.0058 0.5001; 0.7573 0.2584 0.5136; 0.0209 0.2334 0.7312; 0.0029 0.7362 0.7566; 0.2514 0.9799 0.7646; 0.2539 0.4785 0.7406; 0.5120 0.2395 0.7440; 0.4913 0.7411 0.7683; 0.7535 0.9875 0.7492; 0.7656 0.4913 0.7452", "O": "0.1452 0.1480 0.1469; 0.1095 0.3787 0.0979; 0.1141 0.6264 0.1679; 0.1239 0.8698 0.1259; 0.3775 0.1286 0.0769; 0.3601 0.3919 0.1247; 0.3801 0.6379 0.1102; 0.3678 0.8872 0.1608; 0.6215 0.4075 0.1094; 0.6181 0.8629 0.1095; 0.6454 0.1171 0.1225; 0.8665 0.3611 0.1437; 0.8379 0.6048 0.1011; 0.8652 0.8529 0.1479; 0.1120 0.1465 0.3932; 0.1142 0.4199 0.3467; 0.1068 0.6622 0.4309; 0.1460 0.8943 0.3698; 0.3721 0.1053 0.3601; 0.3550 0.3660 0.3789; 0.3538 0.6331 0.3577; 0.4016 0.8604 0.4184; 0.6605 0.1185 0.3935; 0.6497 0.3769 0.3776; 0.6198 0.6237 0.3108; 0.6237 0.8832 0.3556; 0.8952 0.1114 0.2013; 0.8890 0.3555 0.3947; 0.8864 0.6146 0.3534; 0.8942 0.8981 0.3855; 0.1544 0.1125 0.6409; 0.1349 0.3625 0.5906; 0.1160 0.6021 0.6720; 0.1321 0.8623 0.6187; 0.4123 0.1383 0.5886; 0.3786 0.3672 0.6429; 0.3653 0.6298 0.6200; 0.3781 0.8734 0.6645; 0.6508 0.1276 0.6445; 0.6417 0.3680 0.6239; 0.6250 0.6271 0.6787; 0.6284 0.8848 0.6125; 0.9057 0.1327 0.5688; 0.8901 0.3689 0.6508; 0.8787 0.6088 0.6149; 0.8928 0.8821 0.6509; 0.1473 0.1273 0.8813; 0.1239 0.3723 0.8464; 0.1056 0.6343 0.9229; 0.1257 0.8671 0.8659; 0.4046 0.0953 0.8305; 0.3739 0.3546 0.8834; 0.3613 0.6073 0.8595; 0.3720 0.8614 0.9129; 0.6334 0.1455 0.8886; 0.6169 0.3949 0.8643; 0.5946 0.6480 0.9377; 0.6151 0.8900 0.8562; 0.8875 0.1286 0.8299; 0.8628 0.3872 0.8985; 0.8647 0.6315 0.8610; 0.8557 0.8730 0.8883"}}, "notes_on_the_results": {"doubts": ["In every method the tetragonal cell has distorted with the cell's own period, and only 19 to 43% of the Hf and Zr that could have eight bonds keep them. That can halve its permittivity."]}, "run_times": ["one phase's search with PET-MAD, and its r²SCAN+rVV10 relaxations in our DFT code, 3 runs (94 atoms): 1,568 to 2,652 s each on 4 vCPUs (AMD EPYC).", "one phase's search with PET-MAD, and its r²SCAN+rVV10 relaxations in our DFT code, 3 runs (94 atoms): 2,067 to 3,529 s each on 8 vCPUs (AMD EPYC).", "one phase's r²SCAN+rVV10 relaxations in our DFT code as a clamped film, with starts and steps from PET-MAD, 3 runs (94 atoms): 321 to 417 s each on 8 vCPUs (AMD EPYC, Intel Xeon).", "r²SCAN+rVV10 relaxations and responses to fields and strains, for 2 phases, in our DFT code (94 atoms): 4,377 s on 16 vCPUs (Intel Xeon).", "the phases relaxed again in r²SCAN, in our DFT code, with steps from PET-MAD (94 atoms): 181 s on 8 vCPUs (AMD EPYC).", "r²SCAN relaxations and responses to fields and strains, for 2 phases, in our DFT code (94 atoms): 564 s on 16 vCPUs (AMD EPYC).", "the phases relaxed again in PBEsol, in our DFT code, with steps from PET-MAD (94 atoms): 130 s on 8 vCPUs (Intel Xeon).", "PBEsol relaxations and responses to fields and strains, for 2 phases, in our DFT code (94 atoms): 623 s on 16 vCPUs (AMD EPYC).", "the phases relaxed again in LDA, in our DFT code, with steps from PET-MAD (94 atoms): 221 s on 8 vCPUs (Intel Xeon).", "LDA relaxations and responses to fields and strains, for 2 phases, in our DFT code (94 atoms): 637 s on 16 vCPUs (Intel Xeon 6975P-C).", "HSE06 single points in our DFT code, with a search for lower electronic states (94 atoms): 25 s on one H100."]}